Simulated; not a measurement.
{"formula": "KPtS2O9", "space_group": "P-1", "property": "electric field gradients and quadrupole couplings", "method": {"name": "r²SCAN", "program": "dft", "known_error": "In our tests on 74 crystals, none a known magnet or with a U, 83 quadrupole couplings lay typically 10% from the measured ones, but small ones can be far off, and in four salts with nearly degenerate d orbitals Fe's Mössbauer splittings were mostly 1.6 to 3 times too large."}, "notes": ["The gradients are for atoms at rest. Vzz is the tensor's principal value of largest size. A coupling is the size of eQVzz/h, for the isotope's tabulated quadrupole moment Q (Stone, IAEA, INDC(NDS)-0833, 2021). A site's number counts its element's sites in the structure's order.", "Spin–orbit coupling is left out, which can move the gradients at and beside Pt. In our tests it moved some heavy elements' by next to nothing, and Bi's in Bi₂Se₃ by over half.", "The gradients are those of the magnetic state, whose order, uneven filling of the orbitals or slight distortion can give a site a gradient or an asymmetry that the structure's symmetry forbids. Where it makes a site's atoms differ, the largest is given. An NQR line leaves out the hyperfine field of that order, which would split it.", "The remaining notes are on the crystal's structure and ground state.", "r²SCAN can give a metal moments that are too large, or that the real one lacks, and can choose the wrong order."], "caution": "Some of these results are doubtful; see the notes after them.", "values": {"sites": {"K": {"Vzz_1e21_V_per_m2": 0.68, "asymmetry": 0.9, "Vzz_axis": "at 72° to its shortest bond (to O)", "isotope": "39K", "quadrupole_coupling_size_MHz": 0.992, "highest_NQR_line_MHz": 0.559}, "Pt": {"Vzz_1e21_V_per_m2": null}, "S1": {"Vzz_1e21_V_per_m2": -5.67, "asymmetry": 0.83, "isotope": "33S", "quadrupole_coupling_size_MHz": 9.51, "highest_NQR_line_MHz": 5.27}, "S2": {"Vzz_1e21_V_per_m2": -5.55, "asymmetry": 0.85, "isotope": "33S", "quadrupole_coupling_size_MHz": 9.31, "highest_NQR_line_MHz": 5.19}, "O1": {"Vzz_1e21_V_per_m2": 16.8, "asymmetry": 0.02, "isotope": "17O", "quadrupole_coupling_size_MHz": 10.4, "highest_NQR_line_MHz": 3.12}, "O2": {"Vzz_1e21_V_per_m2": 12.3, "asymmetry": 0.24, "isotope": "17O", "quadrupole_coupling_size_MHz": 7.62, "highest_NQR_line_MHz": 2.26}, "O3": {"Vzz_1e21_V_per_m2": 14.5, "asymmetry": 0.89, "isotope": "17O", "quadrupole_coupling_size_MHz": 8.99, "highest_NQR_line_MHz": 2.42}, "O4": {"Vzz_1e21_V_per_m2": 12.2, "asymmetry": 0.12, "isotope": "17O", "quadrupole_coupling_size_MHz": 7.58, "highest_NQR_line_MHz": 2.27}, "O5": {"Vzz_1e21_V_per_m2": 14.6, "asymmetry": 0.9, "isotope": "17O", "quadrupole_coupling_size_MHz": 9.03, "highest_NQR_line_MHz": 2.43}, "O6": {"Vzz_1e21_V_per_m2": 12.3, "asymmetry": 0.26, "isotope": "17O", "quadrupole_coupling_size_MHz": 7.6, "highest_NQR_line_MHz": 2.25}, "O7": {"Vzz_1e21_V_per_m2": 12.2, "asymmetry": 0.12, "isotope": "17O", "quadrupole_coupling_size_MHz": 7.53, "highest_NQR_line_MHz": 2.25}, "O8": {"Vzz_1e21_V_per_m2": 14.5, "asymmetry": 0.9, "isotope": "17O", "quadrupole_coupling_size_MHz": 8.98, "highest_NQR_line_MHz": 2.41}, "O9": {"Vzz_1e21_V_per_m2": 14.5, "asymmetry": 0.9, "isotope": "17O", "quadrupole_coupling_size_MHz": 8.95, "highest_NQR_line_MHz": 2.41}}}, "structure": {"cell": {"a": 7.61, "b": 7.598, "c": 7.705, "alpha": 77.86, "beta": 63.66, "gamma": 61.48}, "sites": [["K", "2i", 0.2502, 0.4917, 0.0025], ["Pt", "2i", 0.346, 0.9922, 0.4855], ["S", "2i", 0.2672, 0.4167, 0.5366], ["S", "2i", 0.3092, 0.9615, 0.9022], ["O", "2i", 0.0949, 0.9634, 0.4373], ["O", "2i", 0.1153, 0.5757, 0.6766], ["O", "2i", 0.1573, 0.2787, 0.57], ["O", "2i", 0.1745, 0.1693, 0.9563], ["O", "2i", 0.2456, 0.9079, 0.7625], ["O", "2i", 0.306, 0.8146, 0.054], ["O", "2i", 0.3435, 0.4688, 0.3351], ["O", "2i", 0.449, 0.0764, 0.2085], ["O", "2i", 0.4636, 0.2943, 0.5959]], "relaxed_in": "r²SCAN", "starting_structure": "a calculated one from the Alexandria database"}, "ground_state": {"method": "r²SCAN", "program": "dft", "energy_above_hull_meV_per_atom": 20, "magnetic_order": "ferromagnetic", "kind_of_order_is_decided_in_this_method": false}, "notes_on_the_results": {"notes": ["In 10²¹ V/m², Vzz comes out as +11.5 (asymmetry 0.09) at Pt. That isn't given as a value, since it's what is left of large parts that cancel, on which our codes have disagreed.", "At S1, S2, O1, O2, O3, O4, O5, O6, O7, O8 and O9, a coarser mesh of k-points may change the gradient by up to a quarter, or by 0.04 × 10²¹ V/m² where it is small.", "Where the asymmetry is near 1, Vzz's sign and axis say little.", "The remaining notes are on the crystal's structure and ground state.", "The magnetic order is undecided, since the lowest states are too close to rank with confidence.", "The ground state's Fermi level lies about 0.9 eV below a gap of about 0.5 eV, with 1 hole between them for every 26 atoms. The crystal's O₂ or O₃ groups have unpaired electrons, which r²SCAN spreads into a band. The superoxides of K, Rb and Cs are really insulators (Kováčik et al., 2012, arXiv:1206.1423), and this crystal may well be one too."]}, "run_times": {"this_property": ["r²SCAN single point with electric field gradients, 2 runs (26 atoms, spin-polarised): 1.8 min (180 k-points) and 4.8 min (7×7×7 k-mesh) on 16 vCPUs (Intel Xeon)."]}}